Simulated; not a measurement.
{"formula": "Nb3Te4", "space_group": "P6_3/m", "property": "electron–phonon coupling and superconductivity", "method": {"name": "Harmonic phonons and their coupling to the electrons by linear response in r²SCAN, without spin–orbit coupling, and then the isotropic Eliashberg equations, with an assumed μ* of 0.13, the conventional value (arXiv:cond-mat/9604124), which we take at the phonons' root mean square energy", "program": "dft", "known_error": "In our tests on 39 superconductors it gave 0.3 to 5.5 times the measured transition temperature, and typically 1.3 times, on 20 its λ was typically 1.5 times the value inferred from experiment, and a few metals that hardly superconduct, or don't, got transitions of up to 12 K."}, "notes": ["The mesh of phonons stands for a supercell 15 Å wide. The electrons' smearing of 0.4 eV, with which the phonons were calculated, can hide a weak charge-density wave. For the sums over the Fermi surface, the phonons and their coupling were interpolated onto a much denser mesh.", "Our own script gets the gap at 0 K, which is Δ and not 2Δ, from the isotropic transition by Mitrović's fit, the coherence length from that gap, and the penetration depth from λ and the plasma energy, as means over directions for a crystal without defects."], "caution": "Some of these results are doubtful; see the notes after them.", "values": {"electron_phonon_coupling_lambda": 0.75, "lambda_by_the_element_that_moves": {"Nb": 0.34, "Te": 0.41}, "three_lowest_branches_share_of_lambda_percent": 38, "most_strongly_coupled_share_of_the_zone_that_gives_half_of_lambda_percent": 25, "superconducting_temperature_K": 3.9, "superconducting_temperature_at_other_mu_star_K": {"0.10": 5.2, "0.16": 2.9}, "superconducting_temperature_anisotropic_K": 5.0, "superconducting_temperature_by_mcmillans_formula_K": 4.3, "superconducting_temperature_by_allen_and_dynes_formula_K": 4.5, "superconducting_gap_meV": 0.62, "gap_spread_percent": 93, "london_penetration_depth_nm": 160, "coherence_length_nm": 43, "sommerfeld_coefficient_with_phonon_enhancement_mJ_per_K2_per_mol_of_formula_units": 16, "states_of_both_spins_at_fermi_level_per_eV_per_atom": 0.57, "plasma_energy_eV": 1.7, "root_mean_square_fermi_speed_1e6_m_per_s": 0.22, "coupling_weighted_logarithmic_mean_phonon_energy_meV": 12, "coupling_weighted_root_mean_square_phonon_energy_meV": 15, "lambda_times_mean_square_phonon_energy_meV2": 180, "phonon_energy_below_which_half_of_lambda_lies_meV": 10, "highest_phonon_energy_meV": 31}, "measured": ["Measured: Sommerfeld coefficient 2.67 mJ/(K²·mol of atoms).", "Measured: superconducting temperature 1.8 K (Nb3Te4 type)."], "structure": {"cell": {"a": 10.734, "c": 3.649}, "sites": [["Nb", "6h", 0.4889, 0.1018, 0.25], ["Te", "2c", "1/3", "2/3", 0.25], ["Te", "6h", 0.337, 0.2723, 0.25]], "relaxed_in": "r²SCAN+rVV10", "starting_structure": "a measured one from the Crystallography Open Database"}, "ground_state": {"method": "r²SCAN+rVV10", "program": "dft", "energy_above_hull_meV_per_atom": 0, "magnetic_order": "none"}, "notes_on_the_results": {"notes": ["The values aren't for the structure given, but for the one to which it relaxes again in r²SCAN without dispersion forces, where its volume is 1.8% larger.", "The density of states is averaged over much less than 0.1 eV, and a mean over that range differs from it.", "The anisotropic transition temperature is from equations that let the gap vary over the Fermi surface, and follow the density of states away from the Fermi level. At a quarter of that temperature, the middle 90% of the states at the Fermi level have gaps of 0.38 to 1.00 meV, a spread of 93% of their mean.", "With an eighth of the points on the mesh for the Fermi surface, λ comes out 17% higher, and the transition 2.0 K higher. The density of states on the mesh for the Fermi surface is 4% below the converged one, so λ is probably about as much too low. The figure that is given for the states at the Fermi level is the converged one, and not the mesh's. The phonons' own mesh wasn't refined.", "The Fermi level lies on a narrow peak, where the density of states is 39% above its mean over about 0.2 eV either way. The smeared phonons don't feel that peak, and scattering would wash it out, so λ may be too high.", "The remaining notes are on the crystal's structure and ground state.", "Learned potentials relaxed some other structures of this formula and put them higher, and DFT didn't calculate them, so one may still be lower."]}, "run_times": {"this_property": ["r²SCAN single point (14 atoms, 63 k-points): 12 s on 4 vCPUs (AMD EPYC).", "r²SCAN single point (14 atoms, 350 k-points): 12 s on 16 vCPUs (AMD EPYC).", "r²SCAN relaxation (14 atoms, 160 k-points, 7 steps): 17 s on 16 vCPUs (AMD EPYC).", "r²SCAN DFPT electron–phonon coupling with its ground state, Boltzmann resistivity and Eliashberg equations (14 atoms, 128 k-points, 16-point q-mesh, 3,456-point fine k- and q-mesh): 13 h on 60 vCPUs (Intel Xeon).", "Together these used 774 vCPU-hours."]}}